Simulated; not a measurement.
{"formula": "Ta2O5", "space_group": "C2/c", "property": "a dopant's or impurity's charge states, levels and formation energy", "of": {"defect": "Sr on Ta's site"}, "series": ["Guests on Ta's site in Ta2O5 (C2/c)", "Sr on Ta's site in different crystals"], "results": {"r²SCAN": {"method": {"name": "r²SCAN supercell at one k-point, searched from several starting structures in PBEsol, with more supplied afterwards, corrected for its size, and set against HSE06's band edges, with the energies of the states that are stable or nearly so from a larger supercell of 168 atoms", "program": "VASP 6.6.1 for the supercells and the alignment of the band edges, and our DFT code for the host's permittivities, gap in HSE06 and competing phases, with our own scripts for the search, the relaxations and the size correction", "known_error": "As it's run here, against 16 measured levels of s and p elements on a site (12 in Si or Ge), this method was 0.09 eV off on average, or 7% of the gap (34% at worst), where guessing mid-gap is 31% off. That passed our mark. It gave no value for 2 more. The tests of the method as it's run here weren't blind: the calculation, and our rules for which values count, were refined after results on those cases had been seen, though nothing was fitted to them. Formation energies were checked only for 8 interstitial 3d metals in Si, and were 0.43 eV (16%) from measured ones on average, and mostly too low.", "formation_energies": "They are VASP's, all raised by 0.02 eV, which is our DFT code's difference from it on single points at a charge of −3, each with its own elements. That is because VASP's PAW files here are lighter."}, "values": {"host_band_gap_in_HSE06_eV": 4.74, "stable_charges": [3, 1, 0, -1, -3], "transition_levels": [{"charges": "+3/+1", "above_valence_band_eV": 0.66, "below_conduction_band_eV": 4.08}, {"charges": "+1/0", "above_valence_band_eV": 1.15, "below_conduction_band_eV": 3.59}, {"charges": "0/-1", "above_valence_band_eV": 1.4, "below_conduction_band_eV": 3.34}, {"charges": "-1/-3", "above_valence_band_eV": 1.79, "below_conduction_band_eV": 2.95}], "formation_energy_with_fermi_level_at_valence_band_top_eV": {"+3": 4.13, "+2": 5.09, "+1": 5.46, "0": 6.61, "-1": 8.02, "-2": 10.17, "-3": 11.59}, "formation_energy_with_fermi_level_in_mid_gap_eV": 4.48, "growth_for_these_energies": {"favours_the_defect": "most", "chemical_potentials_from_elements_at_0_K_eV": {"Sr": -7.14, "Ta": -8.07}, "in_equilibrium_with": ["O₂ gas at 1000 K and 1 bar", "solid SrTa₄O₁₁ from the Materials Project"]}, "unpaired_electrons": {"+3": 0, "+1": 0, "0": 1, "-1": 0, "-3": 0}, "further_charges_may_be_stable": true}, "bader_charges": {"method": "Bader's partition of r²SCAN's density in our DFT code, on VASP's structures and spins, in units of e. They are usually much smaller than formal charges.", "by_the_cell's_charge": {"+3": {"guest": 1.68, "atom_that_it_replaces": 3.05, "nearest_neighbours": [{"element": "O", "count": 5, "mean_charge": -0.98, "in_the_perfect_crystal": -1.25}]}, "+1": {"guest": 1.64, "atom_that_it_replaces": 3.05, "nearest_neighbours": [{"element": "O", "count": 6, "mean_charge": -0.94, "in_the_perfect_crystal": -1.23}]}, "0": {"guest": 1.66, "atom_that_it_replaces": 3.05, "nearest_neighbours": [{"element": "O", "count": 6, "mean_charge": -1.05, "in_the_perfect_crystal": -1.23}]}, "−1": {"guest": 1.65, "atom_that_it_replaces": 3.05, "nearest_neighbours": [{"element": "O", "count": 6, "mean_charge": -1.11, "in_the_perfect_crystal": -1.23}]}, "−3": {"guest": 1.62, "atom_that_it_replaces": 3.05, "nearest_neighbours": [{"element": "O", "count": 6, "mean_charge": -1.2, "in_the_perfect_crystal": -1.23}]}}}, "second_code": {"method": "Our DFT code repeated the stable states in r²SCAN as single points on VASP's structures and spins, with its own PAW files and its own energies of the elements. It then searched each for a lower electronic state, with the spin free and the atoms held. The structures, the band edges, any change in a larger supercell and any hydrogen-like estimate are taken from the first calculation, so those aren't checked.", "levels_above_valence_band": {"(+3/+1)": {"VASP_eV": 0.66, "dft_eV": 0.69, "difference_as_percent_of_the_gap": 0.6}, "(+1/0)": {"VASP_eV": 1.15, "dft_eV": 1.12, "difference_as_percent_of_the_gap": -0.6}, "(0/−1)": {"VASP_eV": 1.4, "dft_eV": 1.46, "difference_as_percent_of_the_gap": 1.2}, "(−1/−3)": {"VASP_eV": 1.79, "dft_eV": 1.79, "difference_as_percent_of_the_gap": 0.1}}, "formation_energy_from_the_elements_in_mid_gap": {"VASP_eV": 5.39, "dft_eV": 5.41, "difference_as_percent": 0.3}, "search_by_charge": {"+3": "It found no state more than 0.05 eV lower.", "+1": "It found no state more than 0.05 eV lower.", "0": "It found no state more than 0.05 eV lower.", "−1": "It found no state more than 0.05 eV lower.", "−3": "It found no state more than 0.05 eV lower."}}, "g0w0": {"method": "Our DFT code ran G₀W₀ from r²SCAN, without spin–orbit coupling, on the host's own cell, with a k-mesh of 3×3×3, and on the defect's closed shells, with the supercell's 70 sites and one k-point. A closed shell's quasiparticle gives the level with the atoms held, and our own code corrects that for the cell's size, taking its charge as a point. VASP's energy of the relaxation that follows is added where an electron leaves, and subtracted where one arrives. A level that takes several electrons at once is the mean of its steps. These levels weren't converged in the cell's size or checked against measurements, and a d or f level can depend strongly on the functional from which G₀W₀ starts.", "host's_gap_eV": 4.9, "levels": {"(+1/0)": {"r²SCAN's_level_as_percent_of_HSE06's_gap": 24, "no_value_in_G₀W₀": "Some of the charge went to a band."}, "(0/−1)": {"r²SCAN's_level_as_percent_of_HSE06's_gap": 30, "G₀W₀'s_level_above_its_valence_band_eV": 1.06, "as_percent_of_its_gap": 22, "steps": [{"from_charge": -1, "to_charge": 0, "G₀W₀'s_level_with_the_atoms_held_eV": 0.3, "r²SCAN's_relaxation_energy_eV": 0.81, "change_in_a_larger_supercell_eV": -0.05}]}}}}, "HSE06": {"method": {"name": "HSE06 supercell at one k-point, with the atoms relaxed from where r²SCAN left them after a search in PBEsol, and from the structures that were supplied afterwards, and corrected for its size, with r²SCAN's changes of energy in a larger supercell of 168 atoms", "program": "Our DFT code, after the semilocal runs in VASP 6.6.1, with our own scripts for the search, the relaxations and the size correction", "known_error": "As it's run here, against 18 measured levels of s and p elements on a site (13 in Si or Ge), this method was 0.08 eV off on average, or 9% of the gap (36% at worst), and mostly too high, where guessing mid-gap is 32% off. That passed our mark. The tests of the method as it's run here weren't blind: the calculation, and our rules for which values count, were refined after results on those cases had been seen, though nothing was fitted to them."}, "values": {"host_band_gap_eV": 4.75, "stable_charges": [3, 1, 0, -1, -3], "transition_levels": [{"charges": "+3/+1", "above_valence_band_eV": 0.77, "below_conduction_band_eV": 3.98}, {"charges": "+1/0", "above_valence_band_eV": 1.38, "below_conduction_band_eV": 3.37}, {"charges": "0/-1", "above_valence_band_eV": 1.46, "below_conduction_band_eV": 3.29}, {"charges": "-1/-3", "above_valence_band_eV": 1.9, "below_conduction_band_eV": 2.85}], "further_charges_may_be_stable": true}}, "DD-RSH-CAM": {"method": {"name": "DD-RSH-CAM supercell at one k-point, with the atoms relaxed from where r²SCAN left them after a search in PBEsol, and from the structures that were supplied afterwards, and corrected for its size, with r²SCAN's changes of energy in a larger supercell of 168 atoms", "program": "Our DFT code, after the semilocal runs in VASP 6.6.1, with our own scripts for the search, the relaxations and the size correction", "known_error": "As it's run here, against 16 measured levels of s and p elements on a site (13 in Si or Ge), this method was 0.10 eV off on average, or 10% of the gap (42% at worst), and mostly too high, where guessing mid-gap is 31% off. That passed our mark. It gave no value for 2 more. The tests of the method as it's run here weren't blind: the calculation, and our rules for which values count, were refined after results on those cases had been seen, though nothing was fitted to them."}, "values": {"host_band_gap_eV": 5.64, "stable_charges": [3, 1, 0, -1, -3], "transition_levels": [{"charges": "+3/+1", "above_valence_band_eV": 1.4, "below_conduction_band_eV": 4.24}, {"charges": "+1/0", "above_valence_band_eV": 1.99, "below_conduction_band_eV": 3.65}, {"charges": "0/-1", "above_valence_band_eV": 2.18, "below_conduction_band_eV": 3.46}, {"charges": "-1/-3", "above_valence_band_eV": 2.53, "below_conduction_band_eV": 3.11}], "further_charges_may_be_stable": true}}}, "agreement": "The functionals r²SCAN, HSE06 and DD-RSH-CAM agree that this defect can turn positive (a donor level) or negative (an acceptor level), and that it is stable at a charge of +3, +1, 0, −1 and −3. A level counts here however deep it is, and needn't dope the crystal. Further charges may be stable in each. Of the levels that can be compared, (+3/+1) differs most: r²SCAN, HSE06 and DD-RSH-CAM put it 14%, 16% and 25% of the way up their gaps, and differ by 11% of the gap. These results aren't independent: they share the structures that were supplied, the hybrids otherwise start from r²SCAN's structures and spins, or from each other's, and try no other charge, and r²SCAN takes HSE06's band edges.", "formation_energy_from_the_elements_in_mid_gap": {"about": "The guest comes from its element at 0 K, and any atom that it replaces returns to its own, so no compound limits their chemical potentials. The Fermi level is in the middle of HSE06's gap, and each method has its own lowest charge there. The elements have r²SCAN's structures and magnetic orders in each method, but for weak moments and moves worth under 0.05 eV, and any change that r²SCAN found in a larger supercell is added in each. Unless it's noted otherwise, the r²SCAN and rev-vdW-DF2 values are VASP's, shifted by our DFT code's difference from it on single points in r²SCAN. The HSE06 value comes from the same code and supercells as its levels, with no dispersion forces. The rev-vdW-DF2 value comes from single points in VASP on r²SCAN's structures and spins, at each charge within 0.5 eV of the lowest in r²SCAN. HSE06's and rev-vdW-DF2's formation energies haven't been checked against measurements. HSE06's value rests on elemental Ta, and a hybrid is poorly suited to a metal with partly filled d bands.", "r²SCAN": {"program": "VASP, shifted towards our DFT code", "charge": -3, "energy_eV": 5.41}, "HSE06": {"program": "our DFT code", "charge": -3, "energy_eV": 5.65, "by_charge_with_fermi_level_at_valence_band_top_eV": {"+3": 4.59, "+1": 6.13, "0": 7.51, "−1": 8.97, "−3": 12.78}}, "rev-vdW-DF2": {"program": "VASP, shifted towards our DFT code", "charge": -3, "energy_eV": 5.02}, "agreement": {"on_the_sign": "they agree", "spread_eV": 0.63, "spread_as_percent_of_the_mean_size": 12}}, "explaining_quantities": {"about": "These are for the first supercell, and the charges that came out stable, except those whose energy is only an estimate. Each functional relaxes from the last one's structure, and stops once it's predicted to gain under 8 meV more (16 in r²SCAN, after its first step), so distances may be a few hundredths of an Å off its own minimum, or still the last one's. One k-point can split bonds that should be equal, by as much as 6% for a soft centre in a narrow gap, and so a splitting of that size doesn't show a real distortion. A guest's move off its site may be false too. Orbitals are Kohn–Sham ones at the supercell's one k-point, which misses the band edges, and count from that functional's own valence-band top with no correction for the cell's charge, so they aren't transition levels. The nearest atoms needn't all be bonded.", "host_band_edges_on_r²SCAN's_structure_with_the_mean_potentials_aligned": {"r²SCAN": {"valence_band_top_eV": 0.0, "conduction_band_bottom_eV": 3.63}, "HSE06": {"valence_band_top_eV": -0.72, "conduction_band_bottom_eV": 4.02}}, "host_static_permittivity_in_r²SCAN_principal_values": [20.1, 29.1, 47.3], "r²SCAN": {"moments_and_shares": "within VASP's atomic spheres", "nearest_atoms_of_the_replaced_atom_Å": {"O": [1.84, 1.91, 1.99, 1.99, 2.13, 2.16]}, "by_charge": {"+3": {"nearest_atoms_Å": {"O": [2.29, 2.33, 2.4, 2.42, 2.67, 2.9]}, "guest_off_its_site_Å": 0.42, "largest_move_of_a_host_atom_Å": 1.61, "the_cell's_moment_μB": 0, "highest_filled_orbital": {"eV": 0.51, "percent_on_the_guest": 0}, "lowest_empty_orbital": {"eV": 3.2, "percent_on_the_guest": 1}}, "+1": {"nearest_atoms_Å": {"O": [2.27, 2.32, 2.36, 2.42, 2.46, 2.59]}, "guest_off_its_site_Å": 0.46, "largest_move_of_a_host_atom_Å": 2.05, "the_cell's_moment_μB": 0, "highest_filled_orbital": {"eV": -0.09, "percent_on_the_guest": 0}, "lowest_empty_orbital": {"eV": 3.54, "percent_on_the_guest": 0}}, "0": {"no_atom_moved_in_this_functional": true, "nearest_atoms_Å": {"O": [2.29, 2.32, 2.33, 2.54, 2.69, 2.73]}, "guest_off_its_site_Å": 0.49, "largest_move_of_a_host_atom_Å": 1.45, "the_cell's_moment_μB": 1, "moment_on_the_guest_μB": 0.0, "highest_filled_orbital": {"eV": 0.01, "percent_on_the_guest": 0}, "lowest_empty_orbital": {"eV": 1.03, "percent_on_the_guest": 0}}, "-1": {"nearest_atoms_Å": {"O": [2.3, 2.32, 2.34, 2.45, 2.51, 2.73]}, "guest_off_its_site_Å": 0.48, "largest_move_of_a_host_atom_Å": 1.19, "the_cell's_moment_μB": 0, "highest_filled_orbital": {"eV": 0.39, "percent_on_the_guest": 1}, "lowest_empty_orbital": {"eV": 3.72, "percent_on_the_guest": 0}}, "-3": {"nearest_atoms_Å": {"O": [2.25, 2.27, 2.3, 2.32, 2.44, 2.49]}, "guest_off_its_site_Å": 0.16, "largest_move_of_a_host_atom_Å": 0.55, "the_cell's_moment_μB": 0, "highest_filled_orbital": {"eV": 0.05, "percent_on_the_guest": 2}, "lowest_empty_orbital": {"eV": 3.72, "percent_on_the_guest": 0}}}}, "HSE06": {"moments_and_shares": "Hirshfeld's and Voronoi's, in our DFT code", "nearest_atoms_of_the_replaced_atom_Å": {"O": [1.83, 1.91, 1.98, 1.99, 2.12, 2.15]}, "by_charge": {"+3": {"nearest_atoms_Å": {"O": [2.29, 2.32, 2.41, 2.43, 2.68, 2.92]}, "guest_off_its_site_Å": 0.42, "largest_move_of_a_host_atom_Å": 1.61, "the_cell's_moment_μB": 0, "highest_filled_orbital": {"eV": 0.6, "percent_on_the_guest": 0}, "lowest_empty_orbital": {"eV": 4.93, "percent_on_the_guest": 0}}, "+1": {"nearest_atoms_Å": {"O": [2.27, 2.33, 2.36, 2.42, 2.44, 2.58]}, "guest_off_its_site_Å": 0.44, "largest_move_of_a_host_atom_Å": 2.08, "the_cell's_moment_μB": 0, "highest_filled_orbital": {"eV": -0.03, "percent_on_the_guest": 1}, "lowest_empty_orbital": {"eV": 4.86, "percent_on_the_guest": 0}}, "0": {"nearest_atoms_Å": {"O": [2.29, 2.31, 2.32, 2.54, 2.69, 2.72]}, "guest_off_its_site_Å": 0.44, "largest_move_of_a_host_atom_Å": 1.43, "the_cell's_moment_μB": 1, "moment_on_the_guest_μB": 0.01, "highest_filled_orbital": {"eV": 0.0, "percent_on_the_guest": 0}, "lowest_empty_orbital": {"eV": 2.61, "percent_on_the_guest": 0}}, "-1": {"nearest_atoms_Å": {"O": [2.3, 2.32, 2.34, 2.46, 2.52, 2.72]}, "guest_off_its_site_Å": 0.46, "largest_move_of_a_host_atom_Å": 1.2, "the_cell's_moment_μB": 0, "highest_filled_orbital": {"eV": 0.35, "percent_on_the_guest": 0}, "lowest_empty_orbital": {"eV": 4.87, "percent_on_the_guest": 0}}, "-3": {"nearest_atoms_Å": {"O": [2.24, 2.27, 2.29, 2.32, 2.44, 2.49]}, "guest_off_its_site_Å": 0.17, "largest_move_of_a_host_atom_Å": 0.55, "the_cell's_moment_μB": 0, "highest_filled_orbital": {"eV": 0.05, "percent_on_the_guest": 1}, "lowest_empty_orbital": {"eV": 4.87, "percent_on_the_guest": 0}}}}, "DD-RSH-CAM": {"moments_and_shares": "Hirshfeld's and Voronoi's, in our DFT code", "nearest_atoms_of_the_replaced_atom_Å": {"O": [1.82, 1.9, 1.98, 1.99, 2.12, 2.14]}, "by_charge": {"+3": {"nearest_atoms_Å": {"O": [2.29, 2.31, 2.42, 2.45, 2.68, 2.92]}, "guest_off_its_site_Å": 0.4, "largest_move_of_a_host_atom_Å": 1.62, "the_cell's_moment_μB": 0, "highest_filled_orbital": {"eV": 0.56, "percent_on_the_guest": 0}, "lowest_empty_orbital": {"eV": 5.86, "percent_on_the_guest": 0}}, "+1": {"nearest_atoms_Å": {"O": [2.26, 2.33, 2.35, 2.42, 2.43, 2.56]}, "guest_off_its_site_Å": 0.38, "largest_move_of_a_host_atom_Å": 2.12, "the_cell's_moment_μB": 0, "highest_filled_orbital": {"eV": -0.08, "percent_on_the_guest": 1}, "lowest_empty_orbital": {"eV": 5.75, "percent_on_the_guest": 0}}, "0": {"nearest_atoms_Å": {"O": [2.28, 2.3, 2.32, 2.54, 2.66, 2.75]}, "guest_off_its_site_Å": 0.4, "largest_move_of_a_host_atom_Å": 1.44, "the_cell's_moment_μB": 1, "moment_on_the_guest_μB": 0.0, "highest_filled_orbital": {"eV": -0.01, "percent_on_the_guest": 0}, "lowest_empty_orbital": {"eV": 4.03, "percent_on_the_guest": 1}}, "-1": {"nearest_atoms_Å": {"O": [2.29, 2.31, 2.33, 2.47, 2.53, 2.7]}, "guest_off_its_site_Å": 0.44, "largest_move_of_a_host_atom_Å": 1.21, "the_cell's_moment_μB": 0, "highest_filled_orbital": {"eV": 0.28, "percent_on_the_guest": 0}, "lowest_empty_orbital": {"eV": 5.78, "percent_on_the_guest": 0}}, "-3": {"nearest_atoms_Å": {"O": [2.24, 2.26, 2.29, 2.32, 2.43, 2.51]}, "guest_off_its_site_Å": 0.17, "largest_move_of_a_host_atom_Å": 0.56, "the_cell's_moment_μB": 0, "highest_filled_orbital": {"eV": 0.0, "percent_on_the_guest": 1}, "lowest_empty_orbital": {"eV": 5.76, "percent_on_the_guest": 0}}}}}, "structure": {"host": {"relaxed_in": "r²SCAN", "relaxed_by": "our DFT code", "cell": {"a": 12.823, "b": 4.867, "c": 5.535, "beta": 103.8}, "sites": [["Ta", "8f", 0.1403, 0.2463, 0.2657], ["O", "4e", 0, 0.1033, 0.25], ["O", "8f", 0.1103, 0.4453, 0.9752], ["O", "8f", 0.2049, 0.0705, 0.6276]], "starting_structure": "a calculated one from the Open Quantum Materials Database"}, "defect_in_r²SCAN": {"supercell_vectors_Å": [[6.411, -7.301, 0.028], [-7.755, -2.434, 5.341], [-5.068, -7.301, -5.397]], "the_16_nearest_atoms_from_the_guest_by_charge_Å": {"+3": [["O", 1.06, -1.96, -0.53], ["O", -2.06, -1.03, 0.37], ["O", -1.49, 1.21, -1.43], ["O", 1.85, 0.99, 1.19], ["O", 0.02, -0.67, 2.58], ["O", -1.03, 0.34, 2.69], ["O", 2.21, 1.42, -1.59], ["O", -1.04, -1.76, -2.33], ["O", 0.79, 3.11, -0.32], ["O", -2.8, 1.48, -0.73], ["O", 2.53, -1.52, 1.79], ["O", 1.62, -0.98, -3.01], ["Ta", 0.63, 2.72, -2.27], ["Ta", 0.71, -2.65, -2.36], ["Ta", -3.63, -0.25, 0.28], ["Ta", 2.2, 0.03, 2.94]], "+1": [["O", -1.13, 1.37, 1.41], ["O", 1.9, 0.78, 1.09], ["O", 0.93, -2.09, -0.58], ["O", -1.61, -0.8, -1.63], ["O", -2.11, -1.22, -0.28], ["O", 0.17, -1.13, 2.32], ["O", 2.12, 1.17, -1.73], ["O", 0.74, 2.89, -0.47], ["O", -1.32, -1.96, -2.43], ["O", -3.06, 1.17, -1.01], ["Ta", 1.96, -0.27, 2.84], ["Ta", 0.67, 2.37, -2.5], ["Ta", 2.73, 2.21, 0.17], ["O", 2.65, -1.77, 1.71], ["O", 1.48, -1.16, -3.13], ["O", 3.36, -1.2, -0.98]], "0": [["O", -0.69, 1.58, 1.51], ["O", -1.97, -1.14, 0.46], ["O", 1.27, -1.91, -0.43], ["O", 2.1, 0.86, 1.13], ["O", 0.14, 0.79, -2.57], ["O", 0.46, -0.98, 2.5], ["O", -0.93, -1.77, -2.22], ["O", -2.58, 1.26, -0.84], ["O", 2.45, 1.43, -1.58], ["O", 1.06, 3.15, -0.2], ["Ta", -3.44, -0.17, 0.29], ["Ta", 0.82, -2.57, -2.24], ["Ta", 0.91, 2.72, -2.04], ["O", 1.82, -1.0, -2.99], ["Ta", 2.23, -0.13, 2.91], ["O", -0.52, -3.44, 1.53]], "-1": [["O", -0.72, 1.56, 1.53], ["O", -1.96, -1.16, 0.43], ["O", 1.26, -1.92, -0.44], ["O", 0.08, 0.78, -2.32], ["O", 2.09, 0.83, 1.11], ["O", 0.45, -1.0, 2.49], ["O", -2.6, 1.26, -0.86], ["O", -0.95, -1.81, -2.26], ["O", 1.02, 3.07, -0.24], ["O", 2.55, 1.44, -1.6], ["Ta", -3.44, -0.2, 0.27], ["Ta", 0.83, 2.63, -2.11], ["Ta", 0.81, -2.58, -2.25], ["Ta", 2.21, -0.13, 2.9], ["O", 1.84, -1.04, -2.99], ["Ta", 3.05, 2.28, 0.33]], "-3": [["O", 0.02, 1.01, -2.01], ["O", -2.03, -1.01, -0.09], ["O", -0.67, 1.86, 1.17], ["O", 1.33, -1.7, -0.83], ["O", 0.51, -0.81, 2.25], ["O", 2.13, 1.03, 0.76], ["O", -0.92, -1.63, -2.69], ["O", -2.69, 1.54, -1.23], ["Ta", 2.27, 0.11, 2.58], ["Ta", -3.45, 0.03, -0.15], ["O", -0.48, -3.24, 1.13], ["O", 2.97, -1.41, 1.45], ["O", 1.14, 3.35, -0.71], ["Ta", 0.85, -2.35, -2.62], ["Ta", -0.52, -2.35, 2.75], ["Ta", 0.74, 2.48, -2.66]]}}}, "notes": {"on all the methods": ["Charges from +3 to −3 were calculated, in a supercell of 70 atoms whose images lie 9.7 Å apart. There, at one mean-value k-point, away from Γ, VASP relaxed 159 defect structures with PBEsol, and then, with r²SCAN, the best at each charge that the defect held. A relaxation stops, often at its first step in the second functional, once it is predicted to gain under 4 meV more in the first or 8 meV in the second (16 after its first step), and that gain is counted. One that runs out of steps may have up to 50 meV left. The size correction (after Kumagai and Oba) uses a static permittivity of 20 to 47 by axis. Of the structures in PBEsol, 76 began from random distortions, at charges of +3, +2, +1, 0, −1, −2 and −3, and 25 of these came to no usable end. Where PBEsol left other forms near the best there, the lowest few were relaxed in r²SCAN too. Last, two in PBEsol began from the best structure of a nearby charge. That stage found no clearly lower state that is counted. Since the first supercell's size can decide between close structures, two more of them, at a charge of +3, were relaxed in r²SCAN in a larger one too. No clearly lower state came of that. After all that, one more structure was supplied, since other runs of ours suggested a lower state or a further stable charge. At 0 there was one that we had relaxed from one of this search's own, whose holes were spread in PBEsol. That one was relaxed in r²SCAN in the first supercell and, if it was sound there, in the larger one, which decides. That lowered r²SCAN's own state by 0.44 eV at 0. No such find was supplied at other charges, whose changes in the larger supercell stay as they were.", "The search didn't go past a charge of +3, at which two O are bonded to each other. Such a state can often take a further hole, so a higher charge may be stable.", "This Sr has no valence electron left to give once the defect's charge is −3, so at −1, +1 and +3 the further holes are on the host's atoms.", "Only the nearest neighbours are listed, so longer bonds may be left out.", "Every value leaves out spin–orbit coupling, which in r²SCAN narrows the host's gap by 0.03 eV (1%).", "The host was relaxed with its symmetry kept. On a coarser k-mesh that both codes took, VASP's gap with the supercell's PAW files differs from our DFT code's in HSE06 by −0.093 eV (−2.0%), and in DD-RSH-CAM by −0.162 eV (−2.9%). The conduction-band bottom is set by our DFT code's gap, so depths below it from VASP's cells would change by as much against VASP's own.", "DD-RSH-CAM's share of exact exchange comes from the electronic permittivity in r²SCAN, and wasn't made self-consistent. Fitted to the screening in the random-phase approximation on r²SCAN's bands, its inverse range is 1.43 Å⁻¹.", "The search can still miss a lower structure. In 91 settled defects of a random sample, twelve further random starting structures at each charge that they held lowered the least energy at some Fermi level by over 0.1 eV in 11, in r²SCAN's first supercell. The median of those falls was 0.4 eV (17% of the gap), and the largest 1.9 eV. Counting unstable charges too, 27 of 424 states fell by over 0.1 eV. This record's values include no such further random structures.", "To scale any error here, 0.1 eV is 2.1% of this crystal's gap in HSE06. The tests and other runs of ours that the methods' notes cite mostly used earlier builds of the programs."], "on r²SCAN": ["Aligned by the mean electrostatic potential, HSE06's valence-band top lies 0.72 eV below r²SCAN's, and its conduction-band bottom 0.39 eV above r²SCAN's, whose gap is 3.63 eV with the supercell's settings. Unless it is said below, a deep level stays put while those edges move, so its depth changes by that edge's shift.", "With r²SCAN, VASP also relaxed the states that are stable or nearly so in a larger supercell, of 168 atoms whose images lie 12.8 Å apart, and corrected them likewise. That changed their energies by +0.73 eV at +3, +0.33 eV at +2, +0.08 eV at +1, +0.21 eV at 0, +0.17 eV at −1, +0.09 eV at −2 and +0.14 eV at −3. The results include those changes, while the structures and the relaxation that follows a capture are the first cell's. Any other charge takes the change of the nearest one that was repeated. Counting from the valence-band top, the first cell alone gave (+3/+1) at 0.99 eV; (+1/0) at 1.02 eV; (0/−1) at 1.45 eV; (−1/−3) at 1.80 eV. A still larger cell might move (+3/+1), (+1/0) and the formation energy by up to as much again, either way.", "The level (+3/+1) takes more than one electron at once (negative U), and there the charge +2 lies 0.30 eV higher. The level (−1/−3) takes more than one electron at once (negative U), and there the charge −2 lies 0.37 eV higher.", "At a charge of −3, it has 6 O at 2.25 to 2.49 Å, where Ta had 6 O at 1.84 to 2.15 Å. At a charge of −1, it has 6 O at 2.30 to 2.73 Å, where Ta had 6 O at 1.84 to 2.15 Å, and lies 0.5 Å off the site, and one O atom has moved 1.2 Å away from the defect's site, and two O have formed a bond of 1.49 Å. At a charge of 0, with one unpaired electron and 80% of the atoms' spin on two O, it has 6 O at 2.29 to 2.73 Å, where Ta had 6 O at 1.84 to 2.15 Å, and lies 0.5 Å off the site, and one O atom has moved 1.5 Å away from the defect's site, and two O have formed a bond of 1.35 Å. At a charge of +1, it has 6 O at 2.27 to 2.59 Å, where Ta had 6 O at 1.84 to 2.15 Å, and lies 0.5 Å off the site, and one O atom has moved 2.0 Å off its site, and two O have formed a bond of 1.44 Å. At a charge of +3, it has 5 O at 2.29 to 2.67 Å, where Ta had 6 O at 1.84 to 2.15 Å (of which 1 O is now 2.90 Å away), and lies 0.4 Å off the site, and 2 O atoms have moved 1.5 to 1.6 Å off their sites, and two O have formed a bond of 1.46 Å.", "At a charge of −1 the defect can capture an electron from the conduction-band bottom, which frees 2.58 eV. Its luminescence isn't settled, since with the atoms held the charge of −2 didn't stay on the defect, so these numbers are only for information. The atoms then move, by 5.4 amu^½ Å in mass-weighted distance, and give 2.51 eV to phonons, so the emission peaks at 0.08 eV. Of that relaxation, 0.17 eV is the correction for the cell's size, mostly for the ions' polarisation beyond it. The motion and its forces are only those within the cell. By the forces that set off that motion, the phonons' mean energy is 10 meV, and so the Huang–Rhys factor is 260. That makes the band 0.37 eV wide at half its height in the cold, and 0.85 eV at 300 K. The two states' parabolas cross 0.00 eV up, which is the classical barrier to capture without light. Any error in HSE06's gap passes into these energies. This capture is at the level (−1/−2), 2.16 eV above the valence-band top and 2.58 eV below the conduction-band bottom. That isn't among the levels above, since the state at a charge of −2 misses being stable by 0.37 eV where it comes nearest. In that state, with one unpaired electron and 82% of the atoms' spin on two O, it has 6 O at 2.29 to 2.51 Å, where Ta had 6 O at 1.84 to 2.15 Å, and one O atom has moved 0.7 Å away from the defect's site.", "O₂ is taken as no richer than at 1000 K and 1 bar, and all else is at 0 K. With the Fermi level less than 0.88 eV below the conduction-band bottom its energy is below zero, so it would form until it had pushed the Fermi level back.", "The supercell's shape and volume were held, and the strain around this Sr reaches its images, so the formation energies may be too high or too low.", "The level (+3/+1) lies inside r²SCAN's own valence band, and would leave the gap if it moved with that edge to HSE06's. In such a compound of Ta, HSE06's gap may be too wide as well as too narrow, and the levels' depths err with it. The edges' error also passes into the formation energies of charged states, and of those with a shallow or localised carrier.", "At a charge of +3, some of the holes are in a bond between the host's own O atoms. In r²SCAN the lowest such bond that we found in the perfect crystal, calculated likewise, has its own level (+2/0) 0.56 eV above the valence-band top. To move two of the defect's holes into one far away would cost 0.20 eV at +3. The perfect crystal wasn't tried with several such bonds, which may attract each other, so a level at which a second one forms may still be the host's.", "The chemical potentials rest on energies at 0 K in r²SCAN, by our DFT code, of the elements, the host and any competing phases, each relaxed within its symmetry and searched for lower magnetic states in small cells. Those phases were picked from lists of known and predicted crystals by earlier calculations and learned potentials' estimates, so one may have been missed. Unmeasured cells that seem to be only the host with a little of the guest weren't counted.", "Between the charges +3 and +1 this Sr's Bader charge changes by only 0.04 e, so the carriers that make that difference probably lie mostly on the host's atoms.", "Between the charges +1 and 0 this Sr's Bader charge changes by only 0.02 e, so the carriers that make that difference probably lie mostly on the host's atoms.", "Between the charges 0 and −1 this Sr's Bader charge changes by only 0.01 e, so the carriers that make that difference probably lie mostly on the host's atoms.", "Between the charges −1 and −3 this Sr's Bader charge changes by only 0.03 e, so the carriers that make that difference probably lie mostly on the host's atoms."], "on HSE06": ["Our DFT code then relaxed the perfect cell and nine of the defect's structures in HSE06, on the same lattice. The perfect cell's atoms moved by up to 0.04 Å, which gained 0.10 eV, and the defect's structures were given the same moves beforehand. The valence-band top and the gap of 4.75 eV are HSE06's by our DFT code for the crystal's own cell, whose atoms were relaxed likewise, but on a k-mesh and with its symmetry kept. That widened the gap by 0.01 eV.", "At each structure's end our DFT code searched for a lower electronic state, with the net spin free. The atoms were held in that search, so it can miss a state that is lower only once they have moved. For the states that count it found none more than 0.03 eV lower.", "Last, this hybrid relaxed the defect straight from each supplied structure. At 0 that gave the state that counts, whose gain on relaxing is from there.", "With r²SCAN, VASP also relaxed the states that are stable or nearly so in a larger supercell, of 168 atoms whose images lie 12.8 Å apart, and corrected them likewise. That changed their energies by +0.73 eV at +3, +0.33 eV at +2, +0.08 eV at +1, +0.21 eV at 0, +0.17 eV at −1, +0.09 eV at −2 and +0.14 eV at −3. HSE06 wasn't run in that cell, and its energies at those charges are given the same changes. A still larger cell might move a level by up to as much again, either way. Any other charge takes the change of the nearest one that was repeated.", "As the Fermi level rises through the gap, the defect's charge goes from +3 to +1, then 0, then −1, then −3. (+3/+1) lies 0.77 eV above the valence-band top and 3.98 eV below the conduction-band bottom. It takes more than one electron at once (negative U), and there the charge +2 lies 0.32 eV higher. (+1/0) lies 1.38 eV above the valence-band top and 3.37 eV below the conduction-band bottom. (0/−1) lies 1.46 eV above the valence-band top and 3.29 eV below the conduction-band bottom. (−1/−3) lies 1.90 eV above the valence-band top and 2.85 eV below the conduction-band bottom. It takes more than one electron at once (negative U), and there the charge −2 lies 0.49 eV higher.", "Counting from the valence-band top, the study from r²SCAN's energies, in HSE06's gap of 4.74 eV on r²SCAN's structure, has (+3/+1) at 0.66 eV; (+1/0) at 1.15 eV; (0/−1) at 1.40 eV; (−1/−3) at 1.79 eV.", "At a charge of −3, it has 6 O at 2.24 to 2.49 Å, where Ta had 6 O at 1.83 to 2.15 Å. At a charge of −1, it has 6 O at 2.30 to 2.72 Å, where Ta had 6 O at 1.83 to 2.15 Å, and lies 0.5 Å off the site, and one O atom has moved 1.2 Å away from the defect's site, and two O have formed a bond of 1.46 Å. At a charge of 0, with one unpaired electron and 89% of the atoms' spin on two O, it has 6 O at 2.29 to 2.72 Å, where Ta had 6 O at 1.83 to 2.15 Å, and lies 0.4 Å off the site, and one O atom has moved 1.4 Å away from the defect's site, and two O have formed a bond of 1.31 Å. At a charge of +1, it has 6 O at 2.27 to 2.58 Å, where Ta had 6 O at 1.83 to 2.15 Å, and lies 0.4 Å off the site, and one O atom has moved 2.1 Å off its site, and two O have formed a bond of 1.40 Å. At a charge of +3, it has 5 O at 2.29 to 2.68 Å, where Ta had 6 O at 1.83 to 2.15 Å (of which 1 O is now 2.92 Å away), and lies 0.4 Å off the site, and 2 O atoms have moved 1.6 Å off their sites, and two O have formed a bond of 1.40 Å.", "The defect's own relaxation in HSE06 gained 0.19 eV at +3, 0.12 eV at +2, 0.14 eV at +1, 0.07 eV at 0, 0.05 eV at −1, 0.03 eV at −2 and 0.01 eV at −3.", "The following capture's numbers are only for information, and aren't settled, since one of its two states isn't counted as stable. At a charge of −2 the defect can capture a hole from the valence-band top, which frees 2.40 eV. The atoms then move, by 8.5 amu^½ Å in mass-weighted distance, and give 3.36 eV to phonons, which is more than that, so it gives off no light. Of that relaxation, 0.19 eV is the correction for the cell's size, mostly for the ions' polarisation beyond it. The motion and its forces are only those within the cell. By the forces that set off that motion, the phonons' mean energy is 11 meV, and so the Huang–Rhys factor is 311. The two states' parabolas cross 0.07 eV up, which is the classical barrier to capture without light. Any error in HSE06's gap passes into these energies. This capture is at the level (−1/−2), 2.40 eV above the valence-band top and 2.35 eV below the conduction-band bottom. That isn't among the levels above, since the state at a charge of −2 misses being stable by 0.49 eV where it comes nearest. In that state, with one unpaired electron and 80% of the atoms' spin on one O, it has 6 O at 2.26 to 2.49 Å, where Ta had 6 O at 1.83 to 2.15 Å.", "The charge 0 is stable by only 0.04 eV, which is within this method's error, so it may not be stable at all. In such a compound of Ta, HSE06's gap may be too wide as well as too narrow, and the levels' depths err with it.", "The search can miss holes that are trapped on separate anions, and the hybrid was given a further start for them only where its notes say so, on one choice of atoms. So a state with several holes may lie lower than any here, by some tenths of an eV or more, which would move or add levels on the valence band's side.", "At a charge of +3, some of the holes are in a bond between the host's own O atoms. In HSE06 the lowest such bond that we found in the perfect crystal, calculated likewise, has its own level (+2/0) 0.67 eV above the valence-band top. To move two of the defect's holes into one far away would cost 0.19 eV at +3. The perfect crystal wasn't tried with several such bonds, which may attract each other, so a level at which a second one forms may still be the host's."], "on DD-RSH-CAM": ["Our DFT code then relaxed the perfect cell and nine of the defect's structures in DD-RSH-CAM, on the same lattice. The perfect cell's atoms moved by up to 0.07 Å, which gained 0.39 eV, and the defect's structures were given the same moves beforehand. The valence-band top and the gap of 5.64 eV are DD-RSH-CAM's by our DFT code for the crystal's own cell, whose atoms were relaxed likewise, but on a k-mesh and with its symmetry kept. That widened the gap by 0.02 eV. DD-RSH-CAM's share of exact exchange falls from 100% at short range to 19% at long range, which is the inverse of the crystal's electronic permittivity, and is half way between at 0.3 Å. Where a band edge is made of d levels whose shell isn't full, DD-RSH-CAM's gap can be far too wide: by 1 to 3 eV in the monoxides from MnO to NiO (Liu et al., 2020, J. Phys.: Condens. Matter 32, 015502). In our tests it is 0.7 eV too wide in TiO₂, whose shell is empty, and in LiCoO₂, whose cobalt has no moment, it is 6.5 eV where HSE06 gives 4.2.", "At each structure's end our DFT code searched for a lower electronic state, with the net spin free. The atoms were held in that search, so it can miss a state that is lower only once they have moved. For the states that count it found none more than 0.03 eV lower.", "Last, this hybrid relaxed the defect straight from each supplied structure. At 0 that gave the state that counts, whose gain on relaxing is from there.", "With r²SCAN, VASP also relaxed the states that are stable or nearly so in a larger supercell, of 168 atoms whose images lie 12.8 Å apart, and corrected them likewise. That changed their energies by +0.73 eV at +3, +0.33 eV at +2, +0.08 eV at +1, +0.21 eV at 0, +0.17 eV at −1, +0.09 eV at −2 and +0.14 eV at −3. DD-RSH-CAM wasn't run in that cell, and its energies at those charges are given the same changes. A still larger cell might move a level by up to as much again, either way. Any other charge takes the change of the nearest one that was repeated.", "As the Fermi level rises through the gap, the defect's charge goes from +3 to +1, then 0, then −1, then −3. (+3/+1) lies 1.40 eV above the valence-band top and 4.24 eV below the conduction-band bottom. It takes more than one electron at once (negative U), and there the charge +2 lies 0.24 eV higher. (+1/0) lies 1.99 eV above the valence-band top and 3.65 eV below the conduction-band bottom. (0/−1) lies 2.18 eV above the valence-band top and 3.46 eV below the conduction-band bottom. (−1/−3) lies 2.53 eV above the valence-band top and 3.11 eV below the conduction-band bottom. It takes more than one electron at once (negative U), and there the charge −2 lies 0.26 eV higher.", "Counting from the valence-band top, the study from r²SCAN's energies, in HSE06's gap of 4.7 eV, has (+3/+1) at 0.66 eV; (+1/0) at 1.15 eV; (0/−1) at 1.40 eV; (−1/−3) at 1.79 eV. That puts (+3/+1) 4.08 eV, (+1/0) 3.59 eV, (0/−1) 3.34 eV and (−1/−3) 2.95 eV below HSE06's conduction-band bottom.", "At a charge of −3, it has 6 O at 2.24 to 2.51 Å, where Ta had 6 O at 1.82 to 2.14 Å. At a charge of −1, it has 6 O at 2.29 to 2.70 Å, where Ta had 6 O at 1.82 to 2.14 Å, and lies 0.4 Å off the site, and one O atom has moved 1.2 Å away from the defect's site, and two O have formed a bond of 1.43 Å. At a charge of 0, with one unpaired electron and 92% of the atoms' spin on two O, it has 6 O at 2.28 to 2.75 Å, where Ta had 6 O at 1.82 to 2.14 Å, and lies 0.4 Å off the site, and one O atom has moved 1.4 Å away from the defect's site, and two O have formed a bond of 1.30 Å. At a charge of +1, it has 6 O at 2.26 to 2.56 Å, where Ta had 6 O at 1.82 to 2.14 Å, and lies 0.4 Å off the site, and one O atom has moved 2.1 Å off its site, and two O have formed a bond of 1.39 Å. At a charge of +3, it has 5 O at 2.29 to 2.68 Å, where Ta had 6 O at 1.82 to 2.14 Å (of which 1 O is now 2.92 Å away), and lies 0.4 Å off the site, and 2 O atoms have moved 1.6 Å off their sites, and two O have formed a bond of 1.38 Å.", "The defect's own relaxation in DD-RSH-CAM gained 0.40 eV at +3, 0.25 eV at +2, 0.34 eV at +1, 0.15 eV at 0, 0.10 eV at −1, 0.07 eV at −2 and 0.03 eV at −3.", "The following capture's numbers are only for information, and aren't settled, since one of its two states isn't counted as stable. At a charge of −1 the defect can capture an electron from the conduction-band bottom, which frees 2.85 eV. Its luminescence isn't settled, since with the atoms held the charge of −2 didn't stay on the defect, so these numbers are only for information. The atoms then move, by 8.4 amu^½ Å in mass-weighted distance, and give 2.82 eV to phonons, so the emission peaks at 0.03 eV. Of that relaxation, 0.21 eV is the correction for the cell's size, mostly for the ions' polarisation beyond it. The motion and its forces are only those within the cell. By the forces that set off that motion, the phonons' mean energy is 9 meV, and so the Huang–Rhys factor is 307. That makes the band 0.38 eV wide at half its height in the cold, and 0.90 eV at 300 K. The two states' parabolas cross 0.00 eV up, which is the classical barrier to capture without light. Any error in DD-RSH-CAM's gap passes into these energies. This capture is at the level (−1/−2), 2.79 eV above the valence-band top and 2.85 eV below the conduction-band bottom. That isn't among the levels above, since the state at a charge of −2 misses being stable by 0.26 eV where it comes nearest. In that state, with one unpaired electron and 83% of the atoms' spin on one O, it has 6 O at 2.26 to 2.50 Å, where Ta had 6 O at 1.82 to 2.14 Å.", "The charge 0 is stable by only 0.10 eV, which is within this method's error, so it may not be stable at all.", "The search can miss holes that are trapped on separate anions, and the hybrid was given a further start for them only where its notes say so, on one choice of atoms. So a state with several holes may lie lower than any here, by some tenths of an eV or more, which would move or add levels on the valence band's side.", "At a charge of +3, some of the holes are in a bond between the host's own O atoms. In DD-RSH-CAM the lowest such bond that we found in the perfect crystal, calculated likewise, has its own level (+2/0) 1.27 eV above the valence-band top. To move two of the defect's holes into one far away would cost 0.26 eV at +3. The perfect crystal wasn't tried with several such bonds, which may attract each other, so a level at which a second one forms may still be the host's."]}, "run_times": ["HSE06 single point, with a search for lower states, in our DFT code, 2 runs (70 atoms): 300 to 444 s each on 8 vCPUs (AMD EPYC).", "HSE06 relaxation, with a search for lower states, in our DFT code (70 atoms): 16 s on one H200.", "HSE06 band edges of the host in our DFT code (14 atoms): 24 s on 16 vCPUs (AMD EPYC).", "HSE06 relaxation of the host's own cell in our DFT code (14 atoms): 191 s on 8 vCPUs (Intel Xeon).", "HSE06 band edges of the host in our DFT code (14 atoms): 157 s on 8 vCPUs (Intel Xeon).", "HSE06 relaxation, with a search for lower states, in our DFT code, 9 runs (70 atoms): 755 to 3,167 s each on 8 vCPUs (AMD EPYC, Intel Xeon).", "DD-RSH-CAM single point, with a search for lower states, in our DFT code, 2 runs (70 atoms): 620 to 1,096 s each on 8 vCPUs (AMD EPYC).", "DD-RSH-CAM relaxation, with a search for lower states, in our DFT code, 10 runs (70 atoms): 625 to 3,002 s each on 8 vCPUs (AMD EPYC, Intel Xeon).", "DD-RSH-CAM band edges of the host in our DFT code (14 atoms): 86 s on 16 vCPUs (AMD EPYC).", "DD-RSH-CAM relaxation of the host's own cell in our DFT code (14 atoms): 487 s on 8 vCPUs (Intel Xeon).", "DD-RSH-CAM band edges of the host in our DFT code (14 atoms): 159 s on 8 vCPUs (AMD EPYC).", "HSE06 single point of a reference in our DFT code, 2 runs (1 atoms): 17 to 27 s each on 8 vCPUs (AMD EPYC).", "r²SCAN single point, with a search for lower states, in our DFT code, 6 runs (70 atoms): 41 to 225 s each on 8 vCPUs (AMD EPYC, Intel Xeon).", "r²SCAN single point of a reference in our DFT code, 2 runs (1 atoms): 3 to 4 s each on 8 vCPUs (AMD EPYC).", "G₀W₀ of the host in our DFT code (14 atoms): 18 s on 16 vCPUs (AMD EPYC).", "G₀W₀ of a doped supercell in our DFT code, 2 runs (70 atoms): 70 s each on 16 vCPUs (Intel Xeon)."]}